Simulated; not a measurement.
{"formula": "MgHfTi", "space_group": "P4/nmm", "property": "electric field gradients and quadrupole couplings", "method": {"name": "r²SCAN", "program": "dft", "known_error": "In our tests on 74 crystals, none a known magnet or with a U, 83 quadrupole couplings lay typically 10% from the measured ones, but small ones can be far off, and in four salts with nearly degenerate d orbitals Fe's Mössbauer splittings were mostly 1.6 to 3 times too large."}, "notes": ["The gradients are for atoms at rest. Vzz is the tensor's principal value of largest size. A coupling is the size of eQVzz/h, for the isotope's tabulated quadrupole moment Q (Stone, IAEA, INDC(NDS)-0833, 2021).", "Spin–orbit coupling is left out, which can move the gradients at and beside Hf. In our tests it moved some heavy elements' by next to nothing, and Bi's in Bi₂Se₃ by over half.", "The gradients are those of the magnetic state, whose order, uneven filling of the orbitals or slight distortion can give a site a gradient or an asymmetry that the structure's symmetry forbids. Where it makes a site's atoms differ, the largest is given. An NQR line leaves out the hyperfine field of that order, which would split it."], "caution": "Some of these results are doubtful; see the notes after them.", "values": {"sites": {"Mg": {"Vzz_1e21_V_per_m2": -1.03, "asymmetry": 0.0, "isotope": "25Mg", "quadrupole_coupling_size_MHz": 4.94, "highest_NQR_line_MHz": 1.48}, "Hf": {"Vzz_1e21_V_per_m2": 1.49, "asymmetry": 0.0, "isotope": "177Hf", "quadrupole_coupling_size_MHz": 121, "highest_NQR_line_MHz": 25.9}, "Ti": {"Vzz_1e21_V_per_m2": -0.79, "asymmetry": 0.0, "Vzz_axis": "along c", "isotope": "49Ti", "quadrupole_coupling_size_MHz": 4.69, "highest_NQR_line_MHz": 1.0}}}, "structure": {"origin_choice": 2, "cell": {"a": 3.012, "c": 13.689}, "sites": [["Mg", "2c", 0.25, 0.25, 0.0904], ["Hf", "2c", 0.25, 0.25, 0.7257], ["Ti", "2c", 0.25, 0.25, 0.4242]], "relaxed_in": "r²SCAN", "starting_structure": "a calculated one from the Alexandria database"}, "ground_state": {"method": "r²SCAN", "program": "dft", "energy_above_hull_meV_per_atom": 55, "magnetic_order": "antiferromagnetic", "kind_of_order_is_decided_in_this_method": false}, "notes_on_the_results": {"notes": ["At Mg and Hf, a coarser mesh of k-points may change the gradient by up to a quarter, or by 0.04 × 10²¹ V/m² where it is small.", "The remaining notes are on the crystal's structure and ground state.", "The crystal's relaxation began in space group Cmme with 6 atoms in the primitive cell, and ended within 0.03 Å of the higher symmetry of space group P4/nmm.", "The magnetic order is undecided, since the lowest states are too close to rank with confidence. DFT often gives a metal weak moments that the real one lacks, so this one's may not be real."]}, "run_times": {"this_property": ["r²SCAN single point with electric field gradients, 2 runs (12 atoms, spin-polarised): 30 s (392 k-points) and 47 s (900 k-points) on 16 vCPUs (AMD EPYC)."]}}